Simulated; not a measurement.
{"formula": "C", "crystal": "diamond", "space_group": "Fd-3m", "property": "how much a point defect lowers the lattice thermal conductivity", "of": {"defect": "V on C's site", "site": "8a (0.125, 0.125, 0.125)", "charge": 1, "unpaired_electrons": 0, "guest's_distance_from_that_site_in_r²SCAN_Å": 0.53, "masses_amu": {"V": 50.9, "C": 12.0}, "1e20_per_cm3_as_percent_of_the_atoms": 0.056}, "series": ["Defects on C's site in diamond, at a charge of +1, as scatterers of heat", "V on C's site in diamond, at each charge, as a scatterer of heat", "V on C's site in different crystals, at a charge of +1, as a scatterer of heat"], "method": {"programs": "VASP 6.6.1 for the forces, phono3py 4.13 for three-phonon scattering and the Boltzmann equation, FourPhonon 1.3 for four-phonon scattering, and our own scripts for the sum over the three lowest branches, isotope scattering (by Tamura's formula), relaxations, force constants and T-matrix", "steps": ["The defect's spin and starting structure were taken from a separate search of ours in VASP, among several structures. By that search's energies in r²SCAN, set against HSE06's band edges, this is its stable charge for Fermi levels from 0 to 1.56 eV above the valence-band top, in a gap of 5.3 eV.", "It was relaxed in r²SCAN in supercells of 64 and 216 sites, and from r²SCAN's structure in HSE06 and in PBEsol in 64, each at that method's own lattice constants, in a uniform background charge. Since one k-point can distort a defect in the small supercell, r²SCAN relaxed it there with 4 symmetric ones, and the force that one alone then leaves was taken out of the other two methods' relaxations. Its distances and stretching constants are given for the large supercell in r²SCAN, and for the small one in the other two.", "In each of those, force constants were calculated for the guest and its first neighbours, and for any far-moved or spin-bearing atoms and their neighbours, by moves of ±0.02 Å, with symmetry used for equivalent atoms. In r²SCAN's small supercell that was done for the nearest 20 atoms, out to about the second neighbours, and every method takes the outer ones' part from there. HSE06 and PBEsol take the change from the small supercell to the large one from r²SCAN. Further out, to about 7 Å, the change in the force constants comes from the defect's strain and the pure crystal's third-order constants.", "Each phonon's rate of scattering is the T-matrix's, which holds to all orders for one defect in an endless crystal (after Mingo and others, 2010). It's averaged over the defect's orientations, multiplied by the concentration, and added to the phonon's other rates. A rate that is given for a frequency is a weighted mean over the phonons within about 12% of it, each scaled to it as the fourth power (or within about 20% and as the square, for the pure crystal's). So near a sharp resonance it can be far from the rate at that very frequency. Mass and bonds interfere, so their separate parts don't add up to the whole. A resonance here is a frequency at which one scattering channel's phase shift rises through an odd multiple of π/2, where that channel scatters as strongly as it can. It may be sharp or very broad, and is counted only if the shift goes on by at least 0.1π before it falls back. The shifts are found with the crystal's spectrum smoothed over about 0.2% of its highest frequency, so a resonance that needs a sharper feature of that spectrum, such as a flat band's edge, isn't counted. In 200 tests on coarser grids of frequencies and wavevectors, 96% gave the same result within 3%. In the others the lowest resonance moved by up to 60%, or was found on only one grid.", "The pure crystal was relaxed in each method, at 0 K and with no thermal expansion. HSE06's was relaxed in r²SCAN with the hybrid's change in the forces and stress added, as found in a supercell of 64 atoms.", "Its harmonic force constants come from moving each atom by ±0.02 Å, in r²SCAN in a supercell of 216 atoms. HSE06's and PBEsol's are those, plus the method's own difference from r²SCAN in 64 atoms. Each supercell has one k-point, away from Γ, and a cutoff of 420 eV.", "Its third- and fourth-order constants were fitted to the forces in small, randomly shaken supercells, in r²SCAN and in PBEsol. HSE06 has no fit of its own. It takes r²SCAN's, with the third order multiplied by 1.06, the ratio of the two methods' cubic forces in one shaken supercell.", "The conductivity is the lattice's alone, with three-phonon, four-phonon and natural isotope scattering, and is a mean over directions unless one is named. Relaxation times were summed over a mesh of 29,791 wavevectors, except in the three lowest branches, which our own script summed over 6,000 distinct ones that crowd towards Γ. There the three- and four-phonon rates are interpolated, with the three-phonon ones near Γ calculated on meshes two and four times as fine. For longer waves than were calculated, both are taken to fall as the square of the frequency. What the full solution of the Boltzmann equation adds to the relaxation times' result was taken from a mesh of 9,261 wavevectors, and the tunnelling between branches was added."], "known_error": "This method missed our pass mark against measurements at 300 K. For 11 impurities that give few free carriers, r²SCAN's added thermal resistivity is typically off by a factor of 1.6, either way, where the mark was 1.5. The worst three are off by 2.5 to 3, and the conductivity itself typically by 22%. Of 21 pairs of their samples that differ clearly, 15 are in the right order. A twelfth impurity gave no result. It's much worse for dopants that give free carriers. For five in Si, 3C-SiC and GaN, the measured added resistivity is typically four times r²SCAN's, and can be far more, probably because the carriers' own scattering is left out. So these values aren't those of a crystal with that many free carriers. The change in the force constants is cut off beyond the nearest atoms, in every method alike. Against r²SCAN's own forces for a frozen sound wave, on ten dopants, that put the bonds' part of the scattering off by about 10% in the middle of the acoustic band, and by a typical factor of 1.5 (2.7 at worst) at the lowest frequencies tested, either way. Against published calculations of 12 defects, r²SCAN's added resistivity is within 40% for nine. For three shallow dopants it's about two to four times smaller than theirs, which we haven't explained."}, "results": {"r²SCAN": {"mean_conductivity_at_300_K_without_free_carriers_W_per_m_K": {"pure": 2250, "1e17 per cm³": 2230, "1e18 per cm³": 2060, "1e19 per cm³": 1360, "1e20 per cm³": 520, "1e21 per cm³": 181}, "defects_per_cm3_that_lower_it_by": {"a tenth": 1.2e+18, "half": 1.7e+19}, "with_1e20_defects_per_cm3": {"fall_at_300_K_percent": 77, "added_thermal_resistivity_at_300_K_m_K_per_kW": 1.5, "conductivity_at_300_K_with_part_of_the_scattering_W_per_m_K": {"the change of mass alone": 650, "the change of the bonds alone": 793}, "other_conductivities_W_per_m_K": {"at 200 K": {"pure": 4770, "with_defects": 987}, "at 400 K": {"pure": 1540, "with_defects": 425}, "at 600 K": {"pure": 964, "with_defects": 364}, "with boundaries that limit free paths to 20 nm, at 300 K": {"pure": 77.9, "with_defects": 58.9}, "with boundaries that limit free paths to 100 nm, at 300 K": {"pure": 314, "with_defects": 145}, "with boundaries that limit free paths to 1000 nm, at 300 K": {"pure": 1220, "with_defects": 269}}, "below_which_half_of_the_heat_is_carried_by_relaxation_times_at_300_K": {"frequency_THz": {"pure": 14}, "free_path_nm": {"pure": 500}}, "mean_scattering_rates_of_phonons_at_300_K_per_ns": {"4 THz": {"by_the_defects": 0.89, "by_their_mass_alone": 0.55, "by_their_bonds_alone": 0.27, "in_the_pure_crystal": 4.3}, "6 THz": {"by_the_defects": 7.3, "by_their_mass_alone": 3.9, "by_their_bonds_alone": 1.4, "in_the_pure_crystal": 8.7}, "8 THz": {"by_the_defects": 100, "by_their_mass_alone": 22, "by_their_bonds_alone": 4.8, "in_the_pure_crystal": 13}, "12 THz": {"by_the_defects": 190, "by_their_mass_alone": 350, "by_their_bonds_alone": 32, "in_the_pure_crystal": 19}, "16 THz": {"by_the_defects": 140, "by_their_mass_alone": 99, "by_their_bonds_alone": 170, "in_the_pure_crystal": 21}, "24 THz": {"by_the_defects": 140, "by_their_mass_alone": 73, "by_their_bonds_alone": 130, "in_the_pure_crystal": 40}}}, "lowest_resonance": {"frequency_THz": 9.0}, "the_guest's_neighbours": [{"to": "3 C", "distance_Å": 1.76, "stretching_constant_eV_per_Å2": 32.4}, {"to": "1 C", "distance_Å": 2.07, "stretching_constant_eV_per_Å2": 8.9}], "C's_neighbours_in_the_pure_crystal": [{"to": "4 C", "distance_Å": 1.54, "stretching_constant_eV_per_Å2": 13.8}], "principal_stiffnesses_against_moving_that_atom_alone_eV_per_Å2": {"V": [24.5, 59.9, 59.9], "C in the pure crystal": [46.2, 46.2, 46.2]}}, "HSE06": {"mean_conductivity_at_300_K_without_free_carriers_W_per_m_K": {"pure": 2510, "1e17 per cm³": 2490, "1e18 per cm³": 2290, "1e19 per cm³": 1510, "1e20 per cm³": 585, "1e21 per cm³": 201}, "defects_per_cm3_that_lower_it_by": {"a tenth": 1.2e+18, "half": 1.7e+19}, "with_1e20_defects_per_cm3": {"fall_at_300_K_percent": 77, "added_thermal_resistivity_at_300_K_m_K_per_kW": 1.3, "conductivity_at_300_K_with_part_of_the_scattering_W_per_m_K": {"the change of mass alone": 724, "the change of the bonds alone": 903}, "other_conductivities_W_per_m_K": {"at 200 K": {"pure": 5440, "with_defects": 1110}, "at 400 K": {"pure": 1700, "with_defects": 473}, "at 600 K": {"pure": 1060, "with_defects": 403}, "with boundaries that limit free paths to 20 nm, at 300 K": {"pure": 79.3, "with_defects": 60.5}, "with boundaries that limit free paths to 100 nm, at 300 K": {"pure": 323, "with_defects": 151}, "with boundaries that limit free paths to 1000 nm, at 300 K": {"pure": 1300, "with_defects": 285}}, "below_which_half_of_the_heat_is_carried_by_relaxation_times_at_300_K": {"frequency_THz": {"pure": 14}, "free_path_nm": {"pure": 580}}, "mean_scattering_rates_of_phonons_at_300_K_per_ns": {"4 THz": {"by_the_defects": 0.84, "by_their_mass_alone": 0.51, "by_their_bonds_alone": 0.25, "in_the_pure_crystal": 3.3}, "6 THz": {"by_the_defects": 6.7, "by_their_mass_alone": 3.6, "by_their_bonds_alone": 1.3, "in_the_pure_crystal": 6.9}, "8 THz": {"by_the_defects": 77, "by_their_mass_alone": 20, "by_their_bonds_alone": 4.5, "in_the_pure_crystal": 11}, "12 THz": {"by_the_defects": 200, "by_their_mass_alone": 340, "by_their_bonds_alone": 30, "in_the_pure_crystal": 17}, "16 THz": {"by_the_defects": 140, "by_their_mass_alone": 100, "by_their_bonds_alone": 160, "in_the_pure_crystal": 19}, "24 THz": {"by_the_defects": 140, "by_their_mass_alone": 73, "by_their_bonds_alone": 130, "in_the_pure_crystal": 38}}}, "lowest_resonance": {"frequency_THz": 9.2}, "the_guest's_neighbours": [{"to": "3 C", "distance_Å": 1.74, "stretching_constant_eV_per_Å2": 34.0}, {"to": "1 C", "distance_Å": 2.06, "stretching_constant_eV_per_Å2": 9.7}], "C's_neighbours_in_the_pure_crystal": [{"to": "4 C", "distance_Å": 1.53, "stretching_constant_eV_per_Å2": 15.6}], "principal_stiffnesses_against_moving_that_atom_alone_eV_per_Å2": {"V": [26.0, 61.2, 61.2], "C in the pure crystal": [48.9, 48.9, 48.9]}}, "PBEsol": {"mean_conductivity_at_300_K_without_free_carriers_W_per_m_K": {"pure": 2220, "1e17 per cm³": 2200, "1e18 per cm³": 2040, "1e19 per cm³": 1370, "1e20 per cm³": 525, "1e21 per cm³": 178}, "defects_per_cm3_that_lower_it_by": {"a tenth": 1.3e+18, "half": 1.8e+19}, "with_1e20_defects_per_cm3": {"fall_at_300_K_percent": 76, "added_thermal_resistivity_at_300_K_m_K_per_kW": 1.5, "conductivity_at_300_K_with_part_of_the_scattering_W_per_m_K": {"the change of mass alone": 658, "the change of the bonds alone": 787}, "other_conductivities_W_per_m_K": {"at 200 K": {"pure": 4770, "with_defects": 987}, "at 400 K": {"pure": 1510, "with_defects": 429}, "at 600 K": {"pure": 934, "with_defects": 364}, "with boundaries that limit free paths to 20 nm, at 300 K": {"pure": 79.5, "with_defects": 60.3}, "with boundaries that limit free paths to 100 nm, at 300 K": {"pure": 319, "with_defects": 148}, "with boundaries that limit free paths to 1000 nm, at 300 K": {"pure": 1210, "with_defects": 273}}, "below_which_half_of_the_heat_is_carried_by_relaxation_times_at_300_K": {"frequency_THz": {"pure": 14}, "free_path_nm": {"pure": 490}}, "mean_scattering_rates_of_phonons_at_300_K_per_ns": {"4 THz": {"by_the_defects": 0.97, "by_their_mass_alone": 0.58, "by_their_bonds_alone": 0.3, "in_the_pure_crystal": 4.1}, "6 THz": {"by_the_defects": 8.1, "by_their_mass_alone": 4.2, "by_their_bonds_alone": 1.6, "in_the_pure_crystal": 8.2}, "8 THz": {"by_the_defects": 110, "by_their_mass_alone": 25, "by_their_bonds_alone": 5.5, "in_the_pure_crystal": 13}, "12 THz": {"by_the_defects": 150, "by_their_mass_alone": 330, "by_their_bonds_alone": 40, "in_the_pure_crystal": 19}, "16 THz": {"by_the_defects": 150, "by_their_mass_alone": 89, "by_their_bonds_alone": 170, "in_the_pure_crystal": 22}, "24 THz": {"by_the_defects": 140, "by_their_mass_alone": 75, "by_their_bonds_alone": 120, "in_the_pure_crystal": 42}}}, "lowest_resonance": {"frequency_THz": 9.1}, "the_guest's_neighbours": [{"to": "3 C", "distance_Å": 1.75, "stretching_constant_eV_per_Å2": 32.1}, {"to": "1 C", "distance_Å": 2.08, "stretching_constant_eV_per_Å2": 8.3}], "C's_neighbours_in_the_pure_crystal": [{"to": "4 C", "distance_Å": 1.54, "stretching_constant_eV_per_Å2": 14.2}], "principal_stiffnesses_against_moving_that_atom_alone_eV_per_Å2": {"V": [24.9, 57.7, 57.7], "C in the pure crystal": [45.1, 45.1, 45.1]}}}, "agreement": "At 300 K, 1e20 of these defects per cm³ lower the mean conductivity by 77% in r²SCAN, 77% in HSE06 and 76% in PBEsol. So the methods agree closely on the added resistivity, whose largest value is 1.13 times the smallest. Beside that of the C that it replaces, the guest's mean stiffness is 4% higher in r²SCAN, 1% higher in HSE06 and 4% higher in PBEsol. In every method the changes of mass and of the bonds scatter about equally. The lowest resonance is at 9.0 THz in r²SCAN, 9.2 THz in HSE06 and 9.1 THz in PBEsol.", "structure": {"host": {"cell_in_Å": {"r²SCAN": {"a": 3.561}, "HSE06": {"a": 3.543}, "PBEsol": {"a": 3.555}}, "sites_in_r²SCAN": [["C", "8a", 0.125, 0.125, 0.125]], "origin_choice": 2, "starting_structure": "a measured one from the Crystallography Open Database"}, "the_guest's_place_in_r²SCAN_as_fractions_of_the_cell": [0.039, 0.211, 0.038], "nearby_atoms_in_r²SCAN_in_Å_from_the_guest_with_x_along_a_and_y_in_the_plane_of_a_and_b": [["V", 0.0, 0.0, 0.0], ["C", 1.45, 0.71, -0.71], ["C", -0.71, 0.71, 1.45], ["C", -0.71, -1.45, -0.71], ["C", 1.19, -1.19, 1.2], ["C", 0.34, 1.5, -1.5], ["C", -1.5, -0.34, -1.5], ["C", -1.5, 1.5, 0.35], ["C", -0.57, 2.38, -0.57], ["C", -0.57, 0.57, -2.38], ["C", -2.38, 0.57, -0.57], ["C", 0.31, -2.15, -1.52], ["C", -1.52, -2.15, 0.31], ["C", 2.15, 1.52, 0.31], ["C", 2.15, -0.31, -1.52], ["C", 0.31, 1.52, 2.16], ["C", -1.52, -0.31, 2.16]]}, "notes": {"on all the methods": ["These values are for this defect alone, spread at random, with no clusters or precipitates. The higher concentrations may be far more than the crystal can dissolve.", "A charged defect comes with free carriers or with other defects that balance its charge, and their own scattering is left out, as is any heat that carriers conduct. For a shallow dopant, the free carriers can scatter more than the dopant does.", "In r²SCAN the guest has moved 0.5 Å off the site of the C that it replaces, so it isn't a plain substitution.", "Spin–orbit coupling is left out.", "In r²SCAN, the added resistivity at 1e20 per cm³ changes by 1% without the finest mesh of wavevectors, by relaxation times, and by 1.7% if the second neighbours' own force constants come from the strain alone.", "In the small supercell, one k-point leaves a force of up to 0.40 eV/Å in r²SCAN on the structure that was relaxed with several. So the defect feels its periodic images strongly there, and the other methods' differences from r²SCAN are less sure.", "The pure crystal's own force constants and scattering rates were calculated once beforehand, in 65 core-hours, which the runs below leave out.", "VASP prints its BRMIX warning once in a charged cell's first, rough run, since that starts from neutral atoms' density. That one is harmless."]}, "run_times": ["r²SCAN relaxation in VASP (64 atoms): 144 s on 32 vCPUs (AMD EPYC).", "r²SCAN relaxation in VASP, 2 runs (64 to 216 atoms): 28 to 1,149 s each on 16 vCPUs (AMD EPYC, Intel Xeon).", "r²SCAN force constants in VASP, 3 runs (64 to 216 atoms): 649 to 2,043 s each on 16 vCPUs (AMD EPYC, Intel Xeon).", "the change in the force constants, and the supercell's stability, 4 runs: 2 to 3 s each on 4 vCPUs (AMD EPYC).", "the T-matrix, and the Boltzmann equation in phono3py, 3 runs: 293 to 342 s each on 16 vCPUs (AMD EPYC, Intel Xeon).", "the scattering's phase shifts, for any resonances, 3 runs: 95 to 130 s each on 16 vCPUs (AMD EPYC).", "HSE06 relaxation in VASP (64 atoms): 118 s on 16 vCPUs (Intel Xeon).", "HSE06 force constants in VASP (64 atoms): 522 s on 16 vCPUs (Intel Xeon).", "PBEsol relaxation in VASP (64 atoms): 29 s on 16 vCPUs (Intel Xeon).", "PBEsol force constants in VASP (64 atoms): 183 s on 16 vCPUs (AMD EPYC)."]}